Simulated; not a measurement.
{"formula": "Ca2Cu3Ga4", "space_group": "Fmmm", "property": "Bader charges", "method": {"name": "r²SCAN, with Bader's analysis of the density", "program": "our DFT code", "known_error": "In our tests on over 100 crystals, our DFT code's and VASP's mean charges of an element differed by 0.01 e in the median, and by about 0.3 e at most, in perchlorates, where our DFT code's match a calculation with all the electrons."}, "notes": ["Sites are numbered by element in the order of the structure's list, and are given only where an element's atoms differ by 0.05 e or more.", "A Bader charge is not an oxidation state: in a salt it's usually smaller, and in an alloy it also counts how the atoms share the space.", "Our own script averages the atoms' charges, and gives any maximum of the density on a bond between two like atoms of a non-metal or metalloid to those atoms.", "Electrons between the atoms, as in an electride, count as an atom's unless the density has a maximum there."], "values": {"mean_charges_e": {"Ca": 1.35, "Cu": -0.45, "Ga": -0.33}, "charges_of_unlike_sites_e": {"Cu1": -0.38, "Cu2": -0.49}, "mean_basin_volumes_Å3": {"Ca": 13.8, "Cu": 16.8, "Ga": 20.7}}, "structure": {"cell": {"a": 5.28, "b": 9.583, "c": 12.698}, "sites": [["Ca", "8i", 0, 0, 0.363], ["Cu", "4a", 0, 0, 0], ["Cu", "8e", 0.25, 0.25, 0], ["Ga", "16m", 0, 0.1795, 0.157]], "relaxed_in": "r²SCAN", "starting_structure": "a calculated one from the Alexandria database"}, "ground_state": {"method": "r²SCAN", "program": "our DFT code", "energy_above_hull_meV_per_atom": 124, "magnetic_order": "none"}, "run_times": {"this_property": ["Our DFT code, r²SCAN single point with Bader charges (9 atoms, 675 k-points): 36 s on 4 vCPUs (AMD EPYC)."]}}